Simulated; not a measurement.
{"formula": "CsBe2(BO3)F2", "space_group": "R32", "property": "phonon spectrum", "method": {"name": "harmonic phonons by finite displacements in r²SCAN", "program": "The DFT code for the forces and phonopy 4.13 for the interpolation, with our own scripts for the force constants and sums", "known_error": "In our tests of r²SCAN on insulators without moments, the highest optical frequency at Γ, without any longitudinal shift, was typically 1.3% from the measured one (91 crystals) and the entropy at 298 K 1.2% (62), with nine in ten within about 6 and 4%, but one soft polar mode was 30% too low."}, "notes": ["The force constants are from frozen waves at 8 distinct wavevectors, on a superlattice that is at least 17 Å across.", "The LO–TO splitting is from Born charges and ε∞ found by perturbation theory with r²SCAN.", "The optical frequencies at Γ are without the shift of the longitudinal modes.", "The sums over the modes are given whether or not the crystal survives to each temperature, and leave out anharmonicity and thermal expansion.", "An instability between the calculated wavevectors could be missed, as could a weak one to a uniform strain.", "The Debye temperature is that of a Debye spectrum with the same mean frequency, and can lie far from the usual one, which rests on the sound waves.", "The dispersion's lines are in the reciprocal axes of the conventional cell, and run from Γ up to the wave that doubles the primitive cell. A point with * is interpolated, which is least sure for the lowest branches, and can make a real mode imaginary. At ζ = 0 the longitudinal modes have their shift for that direction.", "Wavevectors q are in the reciprocal axes of the conventional cell.", "The remaining notes are on the crystal's structure and ground state.", "The gap in r²SCAN is typically 20 to 30% too narrow, by our tests."], "values": {"has_imaginary_modes": false, "highest_frequency_cm-1": 1405, "optical_frequencies_at_gamma_cm-1": [70, 70, 86, 132, 132, 214, 214, 349, 354, 354, 404, 589, 654, 654, 722, 738, 738, 786, 786, 849, 868, 984, 1297, 1297], "highest_longitudinal_frequency_at_gamma_cm-1": 1380, "frequencies_at_zone_boundary_cm-1": {"q = (0, 1/2, 1)": [24, 54, 81, 107, 107, 125, 200, 238, 245, 284, 336, 359, 412, 448, 483, 517, 637, 688, 751, 751, 804, 829, 832, 880, 1051, 1340, 1401], "q = (1/2, 0, 1/2)": [37, 41, 70, 115, 121, 130, 202, 218, 252, 284, 336, 360, 413, 447, 483, 518, 638, 689, 751, 751, 806, 825, 829, 881, 1050, 1340, 1405], "q = (0, 0, 3/2)": [44, 44, 60, 60, 76, 83, 130, 130, 212, 212, 351, 354, 354, 404, 590, 654, 654, 724, 738, 738, 786, 786, 868, 954, 984, 1297, 1297]}, "dispersion_cm-1": {"(ζ, 0, 0)": {"ζ = 0": [0, 0, 0, 70, 74, 86, 132, 142, 214, 219, 349, 354, 362, 404, 589, 654, 656, 722, 738, 778, 786, 849, 859, 868, 984, 1297, 1380], "ζ = 3/4": [30, 46, 54, 96, 128, 133, 164, 199, 232, 270, 304, 339, 406, 421, 507, 582, 666, 717, 749, 754, 799, 812, 861, 888, 1019, 1317, 1380], "ζ = 3/2": [24, 54, 81, 107, 107, 125, 200, 238, 245, 284, 336, 359, 412, 448, 483, 517, 637, 688, 751, 751, 804, 829, 832, 880, 1051, 1340, 1401]}, "(ζ, ζ, 0)": {"ζ = 0": [0, 0, 0, 70, 74, 86, 132, 142, 214, 219, 349, 354, 362, 404, 589, 654, 656, 722, 738, 778, 786, 849, 859, 868, 984, 1297, 1380], "ζ = 1/3*": [31, 60, 71, 110, 119, 127, 208, 233, 244, 249, 368, 369, 395, 434, 435, 613, 614, 680, 755, 764, 808, 809, 839, 839, 1062, 1377, 1378], "ζ = 1/2": [24, 54, 81, 107, 107, 125, 200, 238, 245, 284, 336, 359, 412, 448, 483, 517, 637, 688, 751, 751, 804, 829, 832, 880, 1051, 1340, 1401]}, "(0, 0, ζ)": {"ζ = 0": [0, 0, 0, 70, 70, 115, 132, 132, 214, 214, 349, 354, 354, 404, 590, 654, 654, 724, 738, 738, 786, 786, 868, 954, 984, 1297, 1297], "ζ = 3/4*": [25, 30, 43, 62, 71, 105, 131, 131, 211, 215, 350, 354, 354, 404, 590, 654, 654, 724, 737, 739, 785, 786, 868, 954, 984, 1297, 1298], "ζ = 3/2": [44, 44, 60, 60, 76, 83, 130, 130, 212, 212, 351, 354, 354, 404, 590, 654, 654, 724, 738, 738, 786, 786, 868, 954, 984, 1297, 1297]}}, "density_of_states": {"bin_width_cm-1": 100, "percent_of_modes": [13, 12, 12, 8, 9, 4, 6, 10, 13, 1, 3, 0, 0, 7, 1]}, "mean_frequency_cm-1": 516, "mean_frequency_by_element_cm-1": {"Cs": 62, "Be": 697, "B": 935, "O": 569, "F": 272}, "debye_temperature_of_the_mean_frequency_K": 989, "widest_gap_cm-1": 235, "branch_groups": [{"branches": 10, "range_cm-1": [0, 289], "kinetic_energy_percent": {"F": 41, "Cs": 30, "O": 22}}, {"branches": 7, "range_cm-1": [301, 667], "kinetic_energy_percent": {"O": 48, "Be": 22, "F": 21}}, {"branches": 1, "range_cm-1": [680, 724], "kinetic_energy_percent": {"Be": 40, "B": 31, "O": 24}}, {"branches": 2, "range_cm-1": [737, 778], "kinetic_energy_percent": {"Be": 54, "O": 29, "B": 16}}, {"branches": 4, "range_cm-1": [785, 954], "kinetic_energy_percent": {"Be": 57, "O": 33}}, {"branches": 1, "range_cm-1": [984, 1062], "kinetic_energy_percent": {"O": 78, "Be": 21}}, {"branches": 2, "range_cm-1": [1297, 1405], "kinetic_energy_percent": {"B": 72, "O": 26}}], "zero_point_energy_meV_per_atom": 95.9, "vibrational_free_energy_meV_per_atom": {"50 K": 95, "100 K": 93, "200 K": 83, "298 K": 67, "600 K": -12, "1000 K": -168}, "vibrational_entropy_J_per_K_mol_atoms": {"50 K": 2.7, "100 K": 6.4, "200 K": 12.9, "298 K": 18.4, "600 K": 31.4, "1000 K": 42.8}, "isochoric_heat_capacity_J_per_K_mol_atoms": {"50 K": 3.8, "100 K": 7.1, "200 K": 12.0, "298 K": 15.6, "600 K": 21.2, "1000 K": 23.4}, "isochoric_specific_heat_at_298_K_J_per_g_K": 0.567, "mean_on_site_force_constant_N_per_m": {"Cs": 38, "Be": 283, "B": 679, "O": 415, "F": 122}, "rms_displacement_along_one_axis_at_298_K_Å": {"Cs": 0.153, "Be": 0.096, "B": 0.088, "O": 0.107, "F": 0.148}, "rms_displacement_along_one_axis_at_0_K_Å": {"Cs": 0.05, "Be": 0.06, "B": 0.053, "O": 0.058, "F": 0.071}, "rms_displacement_by_axis_at_298_K_Å": {"Cs": {"c": 0.182, "perpendicular to c": 0.136}, "Be": {"c": 0.124, "perpendicular to c": 0.078}, "B": {"c": 0.124, "perpendicular to c": 0.064}, "O": {"c": 0.161, "perpendicular to c": 0.065}, "F": {"c": 0.122, "perpendicular to c": 0.159}}}, "structure": {"cell": {"a": 4.459, "c": 21.36}, "sites": [["Cs", "3a", 0, 0, 0], ["Be", "6c", 0, 0, 0.1925], ["B", "3b", 0, 0, 0.5], ["O", "9e", 0.3079, 0, 0.5], ["F", "6c", 0, 0, 0.2642]], "relaxed_in": "r²SCAN", "starting_structure": "a measured one from the Crystallography Open Database"}, "ground_state": {"method": "r²SCAN", "program": "dft", "energy_above_hull_meV_per_atom": 0, "magnetic_order": "none"}, "notes_on_the_results": {"notes": ["The zone's boundary is listed only where a wave doubles the cell. The softest mode there has 79% of its kinetic energy on Cs and 13% on F, and moves the atoms mostly along c. Cs moves furthest."]}, "run_times": {"this_property": ["r²SCAN single point, 47 runs: from 11 s (9 atoms, 128 k-points) to 22 s (18 atoms, 64 k-points) on 4 vCPUs (AMD EPYC), summing to 14 min.", "r²SCAN single point, 57 runs (36 atoms, 32 k-points): 9 to 20 s each on 16 vCPUs (AMD EPYC), summing to 13 min.", "r²SCAN DFPT permittivity and Born charges with their ground state (9 atoms, 108 k-points, further k-points of its own for the field's response): 12 s on 4 vCPUs (AMD EPYC).", "phonopy, phonon spectrum and thermal properties from given force constants (9 atoms): 3 s on 4 vCPUs (Intel Xeon).", "phonopy, phonon density of states from given force constants (9 atoms): 3 s on 4 vCPUs (Intel Xeon).", "phonopy, phonon dispersion from given force constants (9 atoms): 2 s on 4 vCPUs (Intel Xeon).", "Together these used 4.5 vCPU-hours."]}}